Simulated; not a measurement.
{"formula": "Pd8SbTe2", "space_group": "C2/m", "property": "Mössbauer parameters", "of": {"nucleus": "121Sb"}, "method": {"name": "r²SCAN", "program": "dft", "known_error": "In our tests its isomer shifts missed 16 measured ones by 0.5 mm/s on average, and its quadrupole couplings missed 83 measured ones of various elements, three of them Sb's, by 10% in the median."}, "notes": ["The parameters are for atoms at rest. Velocities are for the γ ray of 37.13 keV. The coupling is eQVzz, for the ground level's tabulated quadrupole moment Q of −543 mb (Stone, IAEA, INDC(NDS)-0833, 2021).", "The isomer shift is against InSb, from the density at the nucleus by a straight line that is fitted to the measured shifts of 16 sites. In our tests that line put InSb itself at +0.47 mm/s, and not at zero. How well it ranks similar crystals hasn't been tested.", "Spin–orbit coupling is left out, which can move the gradients at and beside Sb and Te. In our tests it moved some heavy elements' by next to nothing, and Bi's in Bi₂Se₃ by over half."], "structure": {"cell": {"a": 14.294, "b": 4.368, "c": 6.878, "beta": 117.37}, "sites": [["Pd", "4i", 0.0809, 0, 0.4355], ["Pd", "4i", 0.1732, 0, 0.9261], ["Pd", "4i", 0.3116, 0, 0.7073], ["Pd", "4i", 0.4646, 0, 0.1742], ["Sb", "2a", 0, 0, 0], ["Te", "4i", 0.3257, 0, 0.3345]], "relaxed_in": "r²SCAN", "starting_structure": "a calculated one from the Alexandria database"}, "values": {"sites": {"Sb": {"isomer_shift_mm_per_s": 1.86, "quadrupole_coupling_mm_per_s": -5.46, "Vzz_1e21_V_per_m2": 12.5, "asymmetry": 0.62, "Vzz_axis": "at 87° to its shortest bond (to Pd)"}}}, "ground_state": {"method": "r²SCAN", "program": "dft", "energy_above_hull_meV_per_atom": 29, "magnetic_order": "none"}, "notes_on_the_results": {"notes": ["By Löwdin's projections, Sb's valence shell holds 1.53 s and 3.33 p electrons, of which the p orbital along the axis of Vzz holds 1.07 electrons, and the two across it 1.13 each on average. These counts move charge from anions to cations, so they compare only between sites with like neighbours, and to about 0.03 electron. In our tests an imbalance of under 0.2 electron followed the gradient poorly. In a few test crystals an s electron was worth about −19 mm/s of shift, and a p electron +1."]}, "run_times": {"this_property": ["r²SCAN single point with electric field gradients, 2 runs (11 atoms): 19 s (480 k-points) and 33 s (1,080 k-points) on 16 vCPUs (Intel Xeon).", "r²SCAN single point (11 atoms, 480 k-points): 13 s on 16 vCPUs (AMD EPYC).", "Together these used 17 vCPU-minutes."]}}